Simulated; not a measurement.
{"formula": "HfAu4In", "space_group": "C2/m", "property": "electric field gradients and quadrupole couplings", "method": {"name": "r²SCAN", "program": "dft", "known_error": "These runs use's own PAW data, which differ from the ground state's."}, "notes": ["The gradients are for atoms at rest. Vzz is the tensor's principal value of largest size. A coupling is the size of eQVzz/h, for the isotope's tabulated quadrupole moment Q (Stone, IAEA, INDC(NDS)-0833, 2021). A site's number counts its element's sites in the structure's order.", "Spin–orbit coupling is left out, which can move the gradients at and beside Hf, Au and In. In our tests it moved some heavy elements' by next to nothing, and Bi's in Bi₂Se₃ by over half."], "caution": "Some of these results are doubtful; see the notes after them.", "values": {"sites": {"Hf": {"Vzz_1e21_V_per_m2": 14.7, "asymmetry": 0.07, "isotope": "177Hf", "quadrupole_coupling_size_MHz": 1199, "highest_NQR_line_MHz": 257}, "Au1": {"Vzz_1e21_V_per_m2": -14.2, "asymmetry": 0.35, "Vzz_axis": "along its bonds to Au and Hf", "isotope": "197Au", "quadrupole_coupling_size_MHz": 188, "highest_NQR_line_MHz": 96.0}, "Au2": {"Vzz_1e21_V_per_m2": -14.6, "asymmetry": 0.16, "Vzz_axis": "along its bonds to Au and In", "isotope": "197Au", "quadrupole_coupling_size_MHz": 193, "highest_NQR_line_MHz": 96.7}, "In": {"Vzz_1e21_V_per_m2": -8.06, "asymmetry": 0.98, "isotope": "115In", "quadrupole_coupling_size_MHz": 150, "highest_NQR_line_MHz": 23.0}}}, "structure": {"cell": {"a": 9.301, "b": 3.668, "c": 7.086, "beta": 111.56}, "sites": [["Hf", "2a", 0, 0, 0], ["Au", "4i", 0.3356, 0, 0.1577], ["Au", "4i", 0.3339, 0, 0.677], ["In", "2c", 0, 0, 0.5]], "relaxed_in": "r²SCAN", "starting_structure": "a calculated one from the Alexandria database"}, "ground_state": {"method": "r²SCAN", "program": "dft", "energy_above_hull_meV_per_atom": 9, "magnetic_order": "none"}, "notes_on_the_results": {"notes": ["By Löwdin's projections in the DFT code, Au1's d orbitals hold 9.59 electrons, and dxy + dx²−y² − (dxz + dyz)/2 − dz² is +0.05, with z along the axis of Vzz; Au2's d orbitals hold 9.63 electrons, and dxy + dx²−y² − (dxz + dyz)/2 − dz² is +0.01, with z along the axis of Vzz. These counts move charge from anions to cations, so they compare only between sites with like neighbours, and to about 0.03 electron. A positive imbalance makes Vzz more positive, but uneven p orbitals, which aren't counted, often outweigh it.", "The gradient at Au1 and Au2 is less sure than the known error says. Those of linear gold(I) were 11 to 38% too small, and those of square-planar gold(III) up to 1.9 mm/s off, most of all where the measured one is near zero.", "At Hf and In, a coarser mesh of k-points may change the gradient by up to a quarter, or by 0.04 × 10²¹ V/m² where it is small.", "Where the asymmetry is near 1, Vzz's sign and axis say little."]}, "run_times": {"this_property": ["r²SCAN single point with electric field gradients (6 atoms, 3,750 k-points): 40 s on 16 vCPUs (Intel Xeon).", "r²SCAN single point with electric field gradients on a coarser k-mesh as a check (6 atoms, 1,728 k-points): 4.2 min on 4 vCPUs (Intel Xeon).", "r²SCAN single point (6 atoms, 810 k-points): 47 s on 4 vCPUs (AMD EPYC).", "Together these used 31 vCPU-minutes."]}}